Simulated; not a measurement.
{"formula": "LiAc2InS5", "space_group": "Cmc2_1", "property": "electric field gradients and quadrupole couplings", "method": {"name": "r²SCAN", "program": "dft", "known_error": "In our tests on 74 crystals, 83 quadrupole couplings of various elements lay typically 10% from the measured ones, and within 25% four times in five, though small ones can be far off."}, "notes": ["The gradients are for atoms at rest. Vzz is the tensor's principal value of largest size. A coupling is the size of eQVzz/h, for the isotope's tabulated quadrupole moment Q (Stone, IAEA, INDC(NDS)-0833, 2021). A site's number counts its element's sites in the structure's order.", "Spin–orbit coupling is left out, which can move the gradients at and beside In. In our tests it moved some heavy elements' by next to nothing, and Bi's in Bi₂Se₃ by over half.", "We haven't compared a gradient at Ac1 and Ac2 with measurement, so the known error doesn't cover it.", "The remaining notes are on the crystal's structure and ground state.", "The gap in r²SCAN is typically 20 to 30% too narrow, by our tests."], "caution": "Some of these results are doubtful; see the notes after them.", "structure": {"cell": {"a": 4.179, "b": 17.532, "c": 11.658}, "sites": [["Li", "4a", 0, 0.226, 0], ["In", "4a", 0, 0.4145, 0.4678], ["Ac", "4a", 0, 0.1192, 0.2947], ["Ac", "4a", 0, 0.1284, 0.6744], ["S", "4a", 0, 0.032, 0.0496], ["S", "4a", 0, 0.2995, 0.3377], ["S", "4a", 0, 0.3066, 0.6393], ["S", "4a", 0, 0.3588, 0.9884], ["S", "4a", 0, 0.4884, 0.2751]], "relaxed_in": "r²SCAN", "starting_structure": "a calculated one from the Alexandria database"}, "values": {"sites": {"Li": {"Vzz_1e21_V_per_m2": -0.069, "asymmetry": 0.66, "isotope": "7Li", "quadrupole_coupling_size_MHz": 0.067, "highest_NQR_line_MHz": 0.036}, "In": {"Vzz_1e21_V_per_m2": 2.78, "asymmetry": 0.48, "Vzz_axis": "at 83° to its shortest bond (to S)", "isotope": "115In", "quadrupole_coupling_size_MHz": 51.9, "highest_NQR_line_MHz": 8.49}, "Ac1": {"Vzz_1e21_V_per_m2": -10.9, "asymmetry": 0.88}, "Ac2": {"Vzz_1e21_V_per_m2": 11.2, "asymmetry": 0.62}, "S1": {"Vzz_1e21_V_per_m2": -9.4, "asymmetry": 0.67, "isotope": "33S", "quadrupole_coupling_size_MHz": 15.8, "highest_NQR_line_MHz": 8.46}, "S2": {"Vzz_1e21_V_per_m2": 7.32, "asymmetry": 0.47, "isotope": "33S", "quadrupole_coupling_size_MHz": 12.3, "highest_NQR_line_MHz": 6.36}, "S3": {"Vzz_1e21_V_per_m2": 2.79, "asymmetry": 0.17, "isotope": "33S", "quadrupole_coupling_size_MHz": 4.68, "highest_NQR_line_MHz": 2.35}, "S4": {"Vzz_1e21_V_per_m2": -3.23, "asymmetry": 0.04, "isotope": "33S", "quadrupole_coupling_size_MHz": 5.43, "highest_NQR_line_MHz": 2.71}, "S5": {"Vzz_1e21_V_per_m2": 3.79, "asymmetry": 0.32, "isotope": "33S", "quadrupole_coupling_size_MHz": 6.36, "highest_NQR_line_MHz": 3.24}}}, "ground_state": {"method": "r²SCAN", "program": "dft", "energy_above_hull_meV_per_atom": 7, "magnetic_order": "none"}, "notes_on_the_results": {"notes": ["By Löwdin's projections, In's p orbital along the axis of Vzz holds 0.54 electrons, and the two across it 0.54 each on average. These counts move charge from anions to cations, so they compare only between sites with like neighbours, and to about 0.03 electron. In our tests an imbalance of under 0.2 electron followed the gradient poorly.", "Where the asymmetry is near 1, Vzz's sign and axis say little."]}, "run_times": {"this_property": ["r²SCAN single point with electric field gradients (18 atoms, 120 k-points): 86 s on 4 vCPUs (Intel Xeon).", "r²SCAN single point (18 atoms, 120 k-points): 2.3 min on 4 vCPUs (Intel Xeon).", "Together these used 15 vCPU-minutes."]}}